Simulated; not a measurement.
{"formula": "Ni2P5O15", "space_group": "P2/c", "property": "phonon spectrum", "method": {"name": "harmonic phonons by finite displacements in r²SCAN+U", "program": "The DFT code for the forces and phonopy 4.13 for the interpolation, with our own scripts for the force constants and sums", "known_error": "In our tests on crystals that r²SCAN makes magnetic metals, the highest optical frequency at Γ, without any longitudinal shift, was typically 4% from the measured one and at worst 19% (12 crystals), but it gave a stable ferromagnet (hcp Co) a large imaginary mode in two programs."}, "notes": ["The force constants are from frozen waves at 8 distinct wavevectors, on a superlattice that is at least 10 Å across. The softest waves were calculated again with more k-points.", "The electrons are smeared by 0.15 eV, which weakens any anomaly that comes from the Fermi surface.", "The sums over the modes are given whether or not the crystal survives to each temperature, and leave out anharmonicity, thermal expansion, the electrons' part and the spins' part.", "The k-points can move a metal's low modes far: in our tests a denser mesh raised one by half in one metal, and made a large imaginary one real in another.", "An instability that the Fermi surface causes between the calculated wavevectors could be missed, as could a weak one to a uniform strain.", "The Debye temperature is that of a Debye spectrum with the same mean frequency, and can lie far from the usual one, which rests on the sound waves.", "Wavevectors q are in the reciprocal axes of the conventional cell.", "The remaining notes are on the crystal's structure and ground state.", "r²SCAN+U can choose the wrong magnetic order, or give one to a crystal that really has none."], "caution": "Some of these results are doubtful; see the notes after them.", "structure": {"cell": {"a": 5.211, "b": 7.986, "c": 13.278, "beta": 106.89}, "sites": [["Ni", "4g", 0.0722, 0.2017, 0.4697], ["P", "2e", 0, 0.4263, 0.25], ["P", "4g", 0.357, 0.325, 0.894], ["P", "4g", 0.4888, 0.0148, 0.1404], ["O", "2f", 0.5, 0.0951, 0.25], ["O", "4g", 0.0705, 0.3341, 0.1641], ["O", "4g", 0.1602, 0.3024, 0.9542], ["O", "4g", 0.1953, 0.0127, 0.584], ["O", "4g", 0.2477, 0.4507, 0.7985], ["O", "4g", 0.3572, 0.1216, 0.4113], ["O", "4g", 0.3618, 0.1585, 0.8259], ["O", "4g", 0.3599, 0.3685, 0.5487]], "relaxed_in": "r²SCAN+U (U = 2.4 eV on Ni)", "starting_structure": "a calculated one from the Alexandria database"}, "values": {"has_imaginary_modes": false, "highest_frequency_cm-1": 1277, "optical_frequencies_at_gamma_cm-1": [46, 76, 78, 82, 85, 108, 119, 120, 121, 126, 128, 133, 136, 141, 141, 152, 153, 157, 161, 161, 164, 178, 178, 180, 181, 186, 190, 190, 195, 196, 204, 210, 215, 221, 230, 236, 236, 243, 244, 254, 270, 274, 277, 296, 302, 306, 315, 322, 328, 330, 331, 336, 351, 359, 368, 377, 379, 381, 384, 384, 395, 402, 408, 412, 414, 423, 429, 436, 444, 449, 450, 460, 464, 474, 482, 484, 486, 491, 505, 514, 519, 525, 532, 533, 539, 546, 549, 561, 566, 675, 675, 701, 702, 711, 718, 744, 745, 806, 809, 903, 904, 923, 924, 958, 960, 969, 973, 1022, 1047, 1077, 1083, 1086, 1086, 1096, 1113, 1113, 1116, 1134, 1134, 1138, 1141, 1154, 1156, 1168, 1176, 1254, 1258, 1270, 1276], "frequencies_at_zone_boundary_cm-1": {"q = (0, 1/2, 0)": [30, 46, 54, 60, 78, 81, 95, 97, 99, 111, 112, 120, 124, 125, 131, 133, 135, 139, 144, 150, 150, 159, 161, 166, 170, 172, 179, 181, 185, 195, 195, 203, 207, 209, 209, 211, 219, 220, 237, 238, 242, 244, 256, 267, 271, 285, 296, 299, 310, 315, 318, 325, 330, 331, 334, 352, 367, 373, 374, 374, 375, 377, 382, 400, 402, 412, 412, 421, 425, 433, 436, 437, 449, 452, 457, 459, 473, 483, 487, 489, 497, 498, 512, 520, 526, 534, 536, 537, 548, 549, 561, 564, 675, 675, 702, 702, 711, 718, 742, 744, 807, 808, 904, 904, 921, 924, 957, 960, 960, 985, 1022, 1046, 1078, 1080, 1087, 1088, 1100, 1113, 1113, 1114, 1134, 1138, 1138, 1139, 1153, 1156, 1166, 1176, 1254, 1258, 1270, 1277], "q = (0, 0, 1/2)": [41, 41, 50, 50, 75, 75, 82, 82, 92, 92, 122, 122, 128, 128, 138, 138, 144, 144, 147, 147, 162, 162, 170, 170, 174, 174, 181, 181, 189, 189, 192, 192, 202, 202, 211, 211, 224, 224, 234, 234, 244, 244, 259, 259, 278, 278, 297, 297, 309, 309, 325, 325, 335, 335, 343, 343, 362, 362, 375, 375, 386, 386, 390, 390, 400, 400, 416, 416, 427, 427, 438, 438, 455, 455, 459, 459, 476, 476, 486, 486, 498, 498, 517, 517, 525, 525, 541, 541, 545, 545, 564, 564, 675, 675, 702, 702, 714, 714, 745, 745, 808, 808, 903, 903, 923, 923, 959, 959, 970, 970, 1036, 1036, 1080, 1080, 1086, 1086, 1103, 1103, 1116, 1116, 1135, 1135, 1139, 1139, 1154, 1154, 1173, 1173, 1255, 1255, 1274, 1274], "q = (0, 1/2, 1/2)": [59, 59, 68, 68, 72, 72, 88, 88, 94, 94, 111, 111, 122, 122, 138, 138, 144, 144, 150, 150, 159, 159, 162, 162, 170, 170, 183, 183, 185, 185, 201, 201, 206, 206, 212, 212, 219, 219, 232, 232, 240, 240, 259, 259, 279, 279, 298, 298, 313, 313, 321, 321, 333, 333, 344, 344, 368, 368, 373, 373, 379, 379, 389, 389, 404, 404, 420, 420, 430, 430, 437, 437, 450, 450, 456, 456, 480, 480, 488, 488, 498, 498, 516, 516, 529, 529, 538, 538, 547, 547, 563, 563, 675, 675, 702, 702, 714, 714, 743, 743, 807, 807, 904, 904, 923, 923, 957, 957, 971, 971, 1037, 1037, 1080, 1080, 1086, 1086, 1105, 1105, 1116, 1116, 1135, 1135, 1139, 1139, 1153, 1153, 1172, 1172, 1255, 1255, 1274, 1274], "q = (1/2, 0, 0)": [60, 70, 81, 82, 85, 94, 104, 106, 115, 121, 129, 135, 144, 144, 144, 147, 152, 156, 160, 163, 174, 178, 179, 181, 183, 188, 195, 202, 204, 206, 206, 209, 209, 211, 215, 218, 221, 226, 229, 230, 242, 243, 244, 255, 258, 267, 288, 300, 303, 308, 312, 320, 326, 333, 337, 340, 358, 364, 367, 373, 377, 380, 387, 392, 397, 399, 413, 416, 428, 432, 441, 443, 446, 448, 465, 470, 478, 478, 480, 489, 501, 501, 507, 514, 528, 530, 546, 548, 553, 554, 555, 557, 657, 657, 706, 709, 726, 727, 744, 745, 811, 812, 905, 908, 919, 921, 949, 954, 966, 967, 1024, 1040, 1079, 1080, 1083, 1095, 1096, 1096, 1112, 1117, 1132, 1134, 1141, 1149, 1164, 1165, 1170, 1172, 1254, 1260, 1272, 1274], "q = (1/2, 0, 1/2)": [61, 61, 81, 81, 93, 93, 117, 117, 124, 124, 127, 127, 138, 138, 139, 139, 149, 149, 163, 163, 177, 177, 182, 182, 190, 190, 195, 195, 202, 202, 205, 205, 210, 210, 215, 215, 228, 228, 231, 231, 242, 242, 249, 249, 263, 263, 294, 294, 303, 303, 318, 318, 328, 328, 346, 346, 354, 354, 371, 371, 381, 381, 388, 388, 399, 399, 414, 414, 434, 434, 441, 441, 445, 445, 469, 469, 476, 476, 487, 487, 501, 501, 511, 511, 528, 528, 547, 547, 554, 554, 556, 556, 657, 657, 708, 708, 726, 726, 744, 744, 811, 811, 906, 906, 920, 920, 952, 952, 967, 967, 1029, 1029, 1078, 1078, 1091, 1091, 1096, 1096, 1119, 1119, 1128, 1128, 1146, 1146, 1166, 1166, 1170, 1170, 1257, 1257, 1273, 1273], "q = (1/2, 1/2, 1/2)": [62, 62, 85, 85, 90, 90, 97, 97, 112, 112, 123, 123, 132, 132, 149, 149, 159, 159, 164, 164, 169, 169, 179, 179, 189, 189, 190, 190, 204, 204, 211, 211, 213, 213, 218, 218, 224, 224, 233, 233, 251, 251, 256, 256, 262, 262, 296, 296, 308, 308, 314, 314, 329, 329, 344, 344, 359, 359, 370, 370, 376, 376, 386, 386, 398, 398, 415, 415, 436, 436, 439, 439, 443, 443, 469, 469, 476, 476, 488, 488, 505, 505, 506, 506, 527, 527, 548, 548, 556, 556, 556, 556, 657, 657, 707, 707, 726, 726, 751, 751, 804, 804, 908, 908, 921, 921, 950, 950, 966, 966, 1029, 1029, 1077, 1077, 1092, 1092, 1100, 1100, 1118, 1118, 1129, 1129, 1145, 1145, 1164, 1164, 1172, 1172, 1257, 1257, 1273, 1273], "q = (1/2, 1/2, 0)": [64, 66, 74, 86, 88, 94, 97, 98, 113, 114, 115, 120, 131, 135, 154, 154, 156, 162, 164, 164, 165, 168, 175, 179, 183, 184, 196, 202, 203, 204, 207, 209, 215, 215, 220, 222, 224, 225, 227, 236, 247, 249, 251, 255, 267, 272, 293, 294, 306, 307, 314, 316, 326, 332, 333, 345, 360, 366, 368, 370, 374, 381, 381, 390, 394, 403, 410, 417, 432, 433, 436, 441, 446, 446, 468, 468, 472, 482, 484, 491, 503, 504, 505, 509, 527, 529, 546, 548, 554, 556, 556, 556, 657, 658, 705, 708, 723, 728, 751, 751, 804, 805, 907, 908, 919, 923, 948, 952, 962, 971, 1024, 1039, 1077, 1079, 1086, 1097, 1097, 1101, 1113, 1113, 1131, 1137, 1141, 1144, 1161, 1168, 1168, 1175, 1254, 1260, 1272, 1274]}, "dispersion_cm-1": {"(ζ, 0, 0)": {"ζ = 0": [0, 0, 0, 46, 76, 78, 82, 85, 108, 119, 120, 121, 126, 128, 133, 136, 141, "…", 1176, 1254, 1258, 1270, 1276], "ζ = 1/4*": [29, 55, 57, 62, 76, 84, 99, 100, 102, 115, 115, 120, 131, 135, 142, "…", 1170, 1170, 1252, 1257, 1271, 1274], "ζ = 1/2": [61, 70, 81, 82, 85, 94, 104, 106, 115, 121, 129, 135, 144, 144, 144, "…", 1172, 1254, 1260, 1272, 1274]}, "(0, ζ, 0)": {"ζ = 0": [0, 0, 0, 46, 76, 78, 82, 85, 108, 119, 120, 121, 126, 128, 133, 136, 141, "…", 1176, 1254, 1258, 1270, 1276], "ζ = 1/4*": [28, 40, 48, 57, 63, 72, 82, 92, 107, 110, 117, 121, 126, 129, 131, "…", 1176, 1254, 1258, 1270, 1276], "ζ = 1/2": [30, 46, 54, 60, 78, 81, 95, 97, 99, 111, 112, 119, 124, 125, 131, "…", 1176, 1254, 1258, 1270, 1277]}, "(0, 0, ζ)": {"ζ = 0": [0, 0, 0, 46, 76, 78, 82, 85, 108, 119, 120, 121, 126, 128, 133, 136, 141, "…", 1176, 1254, 1258, 1270, 1276], "ζ = 1/4*": [22, 25, 43, 49, 69, 75, 81, 83, 102, 112, 121, 122, 124, 130, 131, "…", 1175, 1254, 1257, 1272, 1276], "ζ = 1/2": [41, 41, 50, 50, 75, 75, 82, 82, 92, 92, 122, 122, 128, 128, 138, 138, 144, 144, 147, 147, 162, 162, 170, 170, 174, 174, 181, 181, 189, 189, "…", 1139, 1139, 1154, 1154, 1173, 1173, 1255, 1255, 1274, 1274]}}, "density_of_states": {"bin_width_cm-1": 100, "percent_of_modes": [6, 17, 13, 13, 12, 8, 2, 5, 2, 6, 5, 8, 3]}, "mean_frequency_cm-1": 510, "mean_frequency_by_element_cm-1": {"Ni": 208, "P": 602, "O": 520}, "debye_temperature_of_the_mean_frequency_K": 978, "widest_gap_cm-1": 91, "branch_groups": [{"branches": 92, "range_cm-1": [0, 566], "kinetic_energy_percent": {"O": 69, "P": 18, "Ni": 13}}, {"branches": 2, "range_cm-1": [657, 675], "kinetic_energy_percent": {"P": 51, "O": 49}}, {"branches": 4, "range_cm-1": [701, 728], "kinetic_energy_percent": {"O": 51, "P": 49}}, {"branches": 2, "range_cm-1": [742, 751], "kinetic_energy_percent": {"P": 67, "O": 33}}, {"branches": 2, "range_cm-1": [804, 812], "kinetic_energy_percent": {"P": 66, "O": 34}}, {"branches": 2, "range_cm-1": [903, 908], "kinetic_energy_percent": {"O": 85, "P": 15}}, {"branches": 2, "range_cm-1": [918, 926], "kinetic_energy_percent": {"O": 83, "P": 17}}, {"branches": 4, "range_cm-1": [947, 985], "kinetic_energy_percent": {"O": 83, "P": 17}}, {"branches": 2, "range_cm-1": [1022, 1047], "kinetic_energy_percent": {"O": 71, "P": 29}}, {"branches": 8, "range_cm-1": [1074, 1120], "kinetic_energy_percent": {"O": 81, "P": 19}}, {"branches": 8, "range_cm-1": [1127, 1176], "kinetic_energy_percent": {"O": 65, "P": 35}}, {"branches": 2, "range_cm-1": [1252, 1260], "kinetic_energy_percent": {"O": 65, "P": 35}}, {"branches": 2, "range_cm-1": [1269, 1277], "kinetic_energy_percent": {"O": 65, "P": 35}}], "zero_point_energy_meV_per_atom": 94.8, "vibrational_free_energy_meV_per_atom": {"50 K": 95, "100 K": 93, "200 K": 86, "298 K": 72, "600 K": 0, "1000 K": -146}, "vibrational_entropy_J_per_K_mol_atoms": {"50 K": 1.1, "100 K": 4.0, "200 K": 10.4, "298 K": 16.0, "600 K": 29.2, "1000 K": 40.7}, "isochoric_heat_capacity_J_per_K_mol_atoms": {"50 K": 2.3, "100 K": 6.4, "200 K": 12.3, "298 K": 15.9, "600 K": 21.3, "1000 K": 23.4}, "isochoric_specific_heat_at_298_K_J_per_g_K": 0.684, "mean_on_site_force_constant_N_per_m": {"Ni": 183, "P": 903, "O": 375}, "rms_displacement_along_one_axis_at_298_K_Å": null, "rms_displacement_along_one_axis_at_0_K_Å": null, "rms_displacement_by_axis_at_298_K_Å": null}, "ground_state": {"method": "r²SCAN+U", "program": "dft", "energy_above_hull_meV_per_atom": 70, "magnetic_order": "ferromagnetic"}, "notes_on_the_results": {"notes": ["No mode is imaginary at the wavevectors that were calculated. Between them the interpolation dips to 21i cm⁻¹ in a few modes, which is probably its own error. Calculated directly at q = (1/5, 0, 1/5), where it gave 20i, the lowest mode is 46 cm⁻¹.", "The zone's boundary is listed only where a wave doubles the cell. The softest mode there has 60% of its kinetic energy on O, 22% on P and 18% on Ni. O moves furthest.", "The displacements are unsettled and may be far off, and the sums at 50 to 200 K are less sure than the rest, since they rest on the longest waves, which the interpolation makes too soft.", "It's calculated as a metal, without LO–TO splitting, so if the real crystal has a gap, the top of each band of modes may be too low.", "The forces are those of its calculated ferromagnetic order at 0 K.", "The dispersion's lines are in the reciprocal axes of the conventional cell, and run from Γ up to the wave that doubles the primitive cell. A point with * is interpolated, which is least sure for the lowest branches, and can make a real mode imaginary. Here the interpolation may well make the lowest modes too soft. Only the lowest and the highest modes are listed, and … stands for the rest.", "The remaining notes are on the crystal's structure and ground state.", "The ground state's Fermi level lies about 0.1 eV below a gap of about 3.7 eV, with 2 holes between them for every 44 atoms. A functional without exact exchange, or a high symmetry, can spread out a carrier that the real crystal traps.", "The crystal comes out as a metal with its U, which suits insulators: a U favours moments, and an order of charges or orbitals that would open a gap can be missed."]}, "run_times": {"this_property": ["r²SCAN+U single point, 341 runs (spin-polarised): from 65 s (44 atoms, 96 k-points) to 29 min (88 atoms, 120 k-points) on 16 vCPUs, summing to 35 h.", "r²SCAN+U single point, 64 runs (spin-polarised): from 4.1 min to 20 min (both of those: 220 atoms, 16 k-points) on 32 vCPUs, summing to 10 h.", "phonopy, phonon spectrum and thermal properties from given force constants (44 atoms): 3 s on 4 vCPUs (AMD EPYC).", "phonopy, phonon density of states from given force constants (44 atoms): 3 s on 4 vCPUs (AMD EPYC).", "phonopy, phonon dispersion from given force constants (44 atoms): 1 s on 4 vCPUs (AMD EPYC).", "Together these used 897 vCPU-hours."]}}